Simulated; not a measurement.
{"formula": "Ti3NTe", "space_group": "Cmcm", "property": "band gap", "method": {"name": "HSE06, without phonons or spin–orbit coupling", "program": "dft", "known_error": "In our tests HSE06 left no gap in two magnets that are measured to have one of about 1 eV or more."}, "notes": ["The calculation keeps the crystal's symmetry, so it could miss a gap that needs orbitals or charges to order, or atoms to pair."], "caution": "Some of these results are doubtful; see the notes after them.", "structure": {"cell": {"a": 3.366, "b": 11.129, "c": 8.025}, "sites": [["Ti", "4c", 0, 0.0379, 0.25], ["Ti", "8f", 0, 0.3861, 0.0495], ["N", "4a", 0, 0, 0], ["Te", "4c", 0, 0.7424, 0.25]], "relaxed_in": "r²SCAN", "starting_structure": "a calculated one from the Alexandria database"}, "values": {"band_gap_eV": 0.0, "sizes_of_the_largest_moments_within_atomic_spheres_μB": {"Ti": 0.18}}, "ground_state": {"method": "r²SCAN", "program": "dft", "energy_above_hull_meV_per_atom": 120, "band_gap_eV": 0.0, "band_gap_with_spin_orbit_eV": 0.0, "magnetic_order": "ferromagnetic", "kind_of_order_is_decided_in_this_method": false}, "notes_on_the_results": {"notes": ["Neither spin has a gap at the Fermi level in HSE06.", "HSE06's run for the gap ends with other moments than the ground state's: the net moment per formula unit goes from 0.36 to 0.75 μB.", "The remaining notes are on the crystal's structure and ground state.", "The magnetic order is undecided, since the lowest states are too close to rank with confidence. DFT often gives a metal weak moments that the real one lacks, so this one's may not be real."]}, "run_times": {"this_property": ["HSE06 single point with band energies (10 atoms, 108 k-points, bands at 13 k-points, spin-polarised): 78 s on 16 vCPUs (Intel Xeon).", "PBEsol+U single point (10 atoms, 24 k-points, spin-polarised): 98 s on 4 vCPUs (Intel Xeon).", "PBEsol+U search for the lowest filling of the orbitals (10 atoms, 24 k-points, spin-polarised, light settings): 2.9 min on 4 vCPUs (Intel Xeon).", "PBEsol+U single point, 3 runs (10 atoms, 24 k-points, spin-polarised): 11 to 23 s each on 4 vCPUs (Intel Xeon), summing to 53 s.", "HSE06 single point (10 atoms, 108 k-points, spin-polarised): 69 s on 16 vCPUs (Intel Xeon).", "Together these used 61 vCPU-minutes."]}}